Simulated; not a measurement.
{"material": "amorphous Sb₃₃Ge₃₁S₃₆", "nominal_atomic_percent": {"Ge": 31.0, "S": 36.0, "Sb": 33.0}, "how_its_cells_were_made": "A learned potential (a NEP) cooled 6 melts of about 100 atoms (starting temperature 1200 K) at 0.7 K/ps, under 0.3 GPa, and another, PET-MAD, annealed them. VASP, in r²SCAN+rVV10 without spin, then relaxed each glass's atoms and volume at 0 K. The melts were cooled under a load, which was chosen to bring six trial glasses near their measured densities. So fast a quench leaves more disorder than a real glass has, and the composition may really crystallise or unmix.", "cells": 6, "density": {"method": "The volume that VASP's r²SCAN+rVV10 gave after the learned potential's quench.", "known_error": "It was about 4% under the measured density in 32 chalcogenide glasses and films.", "g_per_cm3": 4.6}, "thermal_conductivity": {"method": "Calculated by the harmonic theory of Allen and Feldman, in r²SCAN+rVV10 without spin, by our plane-wave PAW DFT code. That relaxed each cell's atoms again at its volume, to 0.003 eV/Å, and found its force constants by perturbation theory, at 300 eV and Γ. They were interpolated to 4×4×4 wavevectors, with the long-ranged forces of the Born charges. Those forces are left out in cells 2, 3 and 6, and the levels there are smeared by 0.05 eV. A mode's diffusivity sums its couplings to the others by the heat flux, and we gave that sum's delta function a Gaussian's standard deviation of 0.44 to 0.5 meV, which is four spacings of the lower half of the modes. The modes have Bose–Einstein statistics, and the structure is frozen at every temperature. Anharmonicity, the long free paths of sound waves, any electrons' heat and a film's interfaces are left out.", "known_error": "It usually reads low, and it failed its check on changes. For about 35 chalcogenide glasses and films at room temperature, it gave a median of about 0.75 of the measured value, and 0.6 to 1.15 for eight in ten. Most bulk selenides read about 0.7, as did Ge₂Sb₂Te₅, the best-measured film, while one laboratory's films and two Te-rich glasses mostly read high. It followed the changes among bulk Ge–Ga–Se glasses, but among like tellurides it did worse than assuming none. Other temperatures are unchecked, and many such glasses soften or crystallise below 600 K.", "numerical_tests": "In tests on about ten chalcogenide cells, another k-point moved the value at 300 K by up to 4%, and the recommended 500 eV by about 1% at most. Leaving out the Born charges' forces lowered it by 2 to 6%. VASP's force constants, with our own sum, gave 7% more in one cell. Twice the atoms moved GeSe₂'s by −1 ± 3%.", "cautions": ["Some of these results are doubtful; see the notes after them."], "at_300_k_w_per_m_k": 0.186, "its_standard_error_over_the_cells": 0.003, "by_cell_at_300_k_w_per_m_k": {"1": 0.18, "2": 0.188, "3": 0.18, "4": 0.199, "5": 0.186, "6": 0.182}, "thermal_diffusivity_at_300_k_mm2_per_s": 0.129, "by_temperature_w_per_m_k": {"100 K": 0.164, "150 K": 0.176, "200 K": 0.181, "250 K": 0.184, "300 K": 0.186, "400 K": 0.188, "500 K": 0.188, "600 K": 0.189}, "notes_on_the_results": {"cautions": ["In cell 2, some interpolated modes away from Γ are imaginary, and are left out.", "Cell 3: Its response to a field was very uneven, or off by over 10% by the program's estimate, so it was run again without the field."]}}, "minimum_thermal_conductivity": {"method": "Cahill and Pohl's formula, for comparison, with the speeds of sound from Voigt's averages of VASP's r²SCAN+rVV10 elastic constants. For those a learned potential proposed how the ions follow a strain.", "known_error": "It reads high. For about 35 chalcogenides, the value at 300 K was a median 1.3 times the measured one, and 1.1 to 2.1 for eight in ten. Such cells' Young's moduli average about 14% under the measured ones, so the speeds are probably a little low.", "longitudinal_and_transverse_speeds_km_per_s": [3.02, 1.68], "at_300_k_w_per_m_k": 0.39, "at_high_temperature_w_per_m_k": 0.4}, "thermodynamics": {"method": "Our harmonic sums over the same r²SCAN+rVV10 modes of our DFT code, at constant volume.", "known_error": "They weren't checked against measurements. They leave out anharmonicity, expansion, the glass transition and the configurational entropy.", "heat_capacity_j_per_g_k": {"100 K": 0.217, "150 K": 0.265, "200 K": 0.291, "250 K": 0.305, "300 K": 0.314, "400 K": 0.323, "500 K": 0.327, "600 K": 0.33}, "vibrational_entropy_at_300_k_j_per_k_and_mole_of_atoms": 37.4, "zero_point_energy_mev_per_atom": 30.8}, "vibrations": {"method": "Our sums over the same harmonic r²SCAN+rVV10 modes and Allen–Feldman diffusivities of our DFT code, with the cells pooled. A participation ratio is 1 where all atoms share a mode's energy equally.", "known_error": "They weren't checked against measurements. In four cells of various glasses, VASP's wavenumbers agreed within about 5 cm⁻¹ (root mean square). So small a cell describes the lowest band poorly, and overstates a localised mode's participation ratio.", "columns": ["per cent of the modes", "their mean diffusivity in mm²/s", "per cent of the conductivity at 300 K", "their mean participation ratio at Γ", "per cent of the infrared intensity at Γ, by the Born charges of cells 1, 4 and 5"], "by_wavenumber_per_cm": {"0 to 50": [11.1, 0.383, 35.2, 0.37, 2.4], "50 to 100": [23.2, 0.203, 38.9, 0.43, 6.3], "100 to 150": [18.9, 0.101, 15.4, 0.33, 11.0], "150 to 200": [14.1, 0.045, 5.0, 0.19, 9.9], "200 to 250": [9.2, 0.025, 1.7, 0.09, 14.7], "250 to 300": [7.8, 0.028, 1.6, 0.08, 21.8], "300 to 350": [9.5, 0.027, 1.8, 0.09, 22.7], "350 to 400": [5.4, 0.015, 0.5, 0.07, 10.8], "400 to 450": [0.9, 0.003, 0.0, 0.05, 0.5]}}, "dielectric_response": {"method": "Perturbation theory in r²SCAN+rVV10 by our DFT code, on one shifted k-point, with the ions' part from the harmonic modes at Γ. One soft mode can dominate that part in a cell, so these are medians over cells 1, 4 and 5.", "known_error": "These weren't checked against measurements, and defect levels in a quenched cell's gap can inflate them. In 99 chalcogenide cells the electronic constant was a median 6% above that of a method in VASP, and the static one 9%. In cells 1, 4 and 5, the program warned that the k-points may be too few for this response.", "electronic_dielectric_constant": 16.2, "static_dielectric_constant": 28.4, "mean_born_charges_e": {"Ge": 1.73, "S": -2.4, "Sb": 0.96}}, "run_times": ["r²SCAN+rVV10 relaxation, perturbation theory with a field and Allen–Feldman sums in our DFT code, 4 runs (97 to 103 atoms): 627 to 742 s each on 16 vCPUs (AMD EPYC).", "r²SCAN+rVV10 relaxation, perturbation theory and Allen–Feldman sums in our DFT code, 3 runs (97 to 103 atoms): 688 to 745 s each on 16 vCPUs (AMD EPYC)."]}